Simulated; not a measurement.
{"material": "amorphous Ni₇₇Y₂₃", "nominal_atomic_percent": {"Ni": 77.0, "Y": 23.0}, "how_its_cells_were_made": "The learned potential PET-MAD-S 1.6 cooled 6 melts of about 100 atoms (starting temperature 1700 to 1800 K) at 13 to 14 K/ps, with its pressure corrected to DFT's, to 45% of their starting temperature, and then to 300 K in a few ps. VASP, in r²SCAN at one k-point, with collinear spin from a ferromagnetic start, then relaxed each glass's atoms and volume at 0 K. So fast a quench leaves more disorder than a real glass has, and the composition may really crystallise or unmix.", "cell": "Number 6 of 6. One cell's values scatter about the glass's.", "atoms_in_the_cell": {"Ni": 79, "Y": 24}, "structure": {"method": "A learned potential's quench, relaxed in r²SCAN by VASP.", "cubic_cell_side_angstrom": 11.437, "positions_angstrom": {"Ni": [[4.61, 0.42, 4.89], [5.54, 8.18, 0.35], [1.57, 8.99, 4.44], [8.68, 9.71, 6.25], [1.53, 5.17, 0.02], [7.13, 4.02, 3.05], [3.84, 4.5, 10.93], [6.72, 2.51, 1.31], [10.93, 9.99, 5.14], [3.36, 10.03, 5.72], [3.05, 4.87, 1.84], [2.73, 6.55, 6.61], [5.11, 7.07, 7.69], [1.01, 1.87, 7.93], [7.06, 8.05, 5.08], [10.61, 0.44, 11.31], [1.3, 9.13, 9.12], [0.83, 3.99, 2.03], [9.05, 10.32, 0.68], [3.17, 10.99, 0.97], [5.79, 2.13, 3.72], [6.07, 1.79, 6.4], [0.4, 7.46, 11.01], [2.44, 3.86, 7.1], [9.96, 2.62, 8.44], [8.27, 4.23, 0.62], [6.69, 2.3, 8.73], [10.76, 9.89, 7.5], [0.22, 1.5, 3.81], [1.73, 2.05, 5.64], [7.03, 0.19, 4.82], [3.76, 8.8, 1.68], [10.87, 7.71, 8.67], [6.23, 0.07, 9.05], [1.03, 8.35, 6.82], [1.57, 10.68, 7.3], [7.09, 5.73, 8.66], [3.33, 10.33, 3.4], [8.03, 2.41, 4.9], [4.07, 2.86, 5.43], [1.63, 11.3, 4.83], [6.28, 3.9, 5.32], [4.66, 4.36, 3.61], [9.95, 0.62, 2.09], [10.89, 5.5, 3.76], [2.45, 3.13, 9.5], [4.64, 3.24, 1.51], [5.21, 6.26, 10.1], [6.54, 8.08, 9.58], [0.54, 1.66, 1.4], [7.85, 1.17, 2.83], [10.74, 0.39, 8.86], [10.7, 5.56, 0.9], [11.25, 5.69, 9.78], [11.09, 9.65, 10.74], [10.18, 8.26, 1.12], [5.56, 9.79, 4.27], [9.69, 5.13, 8.12], [11.27, 0.64, 6.29], [3.43, 6.87, 0.26], [2.33, 2.91, 0.45], [7.75, 8.47, 0.86], [6.3, 8.15, 2.73], [0.94, 6.86, 5.02], [0.51, 4.03, 8.38], [7.92, 3.74, 7.12], [2.03, 9.07, 0.05], [9.59, 0.62, 4.54], [8.3, 3.83, 9.58], [7.57, 7.84, 7.51], [10.87, 8.1, 3.59], [6.27, 4.0, 10.68], [0.46, 5.99, 7.21], [8.47, 4.8, 4.89], [6.35, 6.02, 4.12], [4.51, 5.33, 5.82], [6.77, 10.17, 10.87], [3.24, 8.72, 7.55], [6.92, 5.93, 6.36]], "Y": [[2.98, 1.67, 2.95], [10.99, 3.24, 10.82], [4.16, 9.47, 9.96], [5.71, 5.74, 1.36], [8.69, 6.47, 2.67], [4.97, 4.17, 8.11], [3.63, 1.0, 7.43], [0.58, 10.38, 2.16], [8.62, 9.76, 3.42], [8.84, 9.65, 9.3], [9.75, 7.19, 6.05], [9.72, 3.21, 2.66], [10.65, 3.47, 5.95], [4.03, 7.54, 4.38], [4.69, 1.67, 10.78], [2.03, 4.54, 4.47], [8.54, 0.82, 7.13], [1.57, 0.36, 10.29], [8.16, 1.33, 10.92], [1.34, 7.04, 2.11], [5.9, 9.83, 6.96], [5.79, 10.99, 1.88], [2.42, 6.43, 9.18], [8.75, 6.52, 10.56]]}}, "density": {"method": "The volume that VASP's r²SCAN gave after the learned potential's quench.", "known_error": "Against 31 measured amorphous metals it was 3% high on average, and its root-mean-square error in a change was 9%.", "g_per_cm3": 7.51}}